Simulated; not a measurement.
{"formula": "CsBi", "space_group": "P2_1/c", "property": "band gap", "method": {"name": "HSE06, without phonons or spin–orbit coupling, but for the values that name the coupling", "program": "dft", "known_error": "In our tests on 56 compounds of Tl, Pb or Bi, HSE06 without spin–orbit coupling missed the measured gap by 0.5 eV on average, and was usually too wide."}, "notes": ["The change that spin–orbit coupling makes to the gap is from HSE06 made self-consistent with it.", "In our tests on 16 gaps under 4 eV, HSE06 with the coupling was 0.2 eV narrower than measured on average, and it can be 1 eV narrower in an ionic crystal.", "The remaining notes are on the crystal's structure and ground state.", "The ground state's band edges weren't searched for again with spin–orbit coupling, so its gap with that may be too wide. The ground state's two gaps alone don't show whether spin–orbit coupling has inverted the bands."], "caution": "Some of these results are doubtful; see the notes after them.", "values": {"band_gap_eV": 0.71, "gap_type": "direct", "valence_top_at": "Γ", "conduction_bottom_at": "Γ", "least_direct_gap_eV": 0.71, "band_gap_with_spin_orbit_eV": 0.51, "gap_type_with_spin_orbit": "indirect", "least_direct_gap_with_spin_orbit_eV": 0.56}, "structure": {"cell": {"a": 15.297, "b": 7.638, "c": 14.441, "beta": 113.87}, "sites": [["Cs", "4e", 0.1058, 0.1996, 0.4718], ["Cs", "4e", 0.1582, 0.5781, 0.6842], ["Cs", "4e", 0.3458, 0.6226, 0.047], ["Cs", "4e", 0.3808, 0.1428, 0.8684], ["Bi", "4e", 0.0731, 0.7029, 0.3756], ["Bi", "4e", 0.1, 0.0664, 0.7331], ["Bi", "4e", 0.3972, 0.1034, 0.1458], ["Bi", "4e", 0.4326, 0.6625, 0.8146]], "relaxed_in": "r²SCAN+rVV10", "starting_structure": "a calculated one from the Materials Project"}, "ground_state": {"method": "r²SCAN+rVV10", "program": "dft", "energy_above_hull_meV_per_atom": 0, "band_gap_eV": 0.46, "band_gap_with_spin_orbit_eV": 0.38, "magnetic_order": "none"}, "notes_on_the_results": {"notes": ["In so narrow a gap the coupling may have inverted the bands, which this calculation doesn't check."]}, "run_times": {"this_property": ["HSE06 single point with band energies, 2 runs (32 atoms, bands at 3 k-points): 44 s (4 k-points) and 53 s (9 k-points) on 32 vCPUs (AMD EPYC).", "HSE06+SOC single point with band energies (32 atoms, 9 k-points, bands at 1 k-point): 4.6 min on 32 vCPUs (AMD EPYC).", "Together these used 3.3 vCPU-hours."]}}